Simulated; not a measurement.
{"formula": "La2Te3", "space_group": "I-42d", "property": "electric field gradients and quadrupole couplings", "method": {"name": "r²SCAN+rVV10", "program": "dft", "known_error": "In our tests on 74 crystals, 83 quadrupole couplings of various elements lay typically 10% from the measured ones, and within 25% four times in five, though small ones can be far off."}, "notes": ["The gradients are for atoms at rest. Vzz is the tensor's principal value of largest size. A coupling is the size of eQVzz/h, for the isotope's tabulated quadrupole moment Q (Stone, IAEA, INDC(NDS)-0833, 2021). A site's number counts its element's sites in the structure's order.", "Spin–orbit coupling is left out, which can move the gradients at and beside Te. In our tests it moved some heavy elements' by next to nothing, and Bi's in Bi₂Se₃ by over half.", "The remaining notes are on the crystal's structure and ground state.", "The gap in r²SCAN+rVV10 is typically 20 to 30% too narrow, by our tests.", "With spin–orbit coupling a gap in r²SCAN+rVV10 is usually too narrow, so it needn't be nearer the real one than the gap without."], "caution": "Some of these results are doubtful; see the notes after them.", "structure": {"cell": {"a": 9.643, "c": 29.027}, "sites": [["La", "8c", 0, 0, 0.1672], ["La", "8d", 0.3807, 0.25, 0.125], ["La", "16e", 0.1313, 0.2436, 0.2902], ["Te", "16e", 0.0738, 0.1736, 0.0672], ["Te", "16e", 0.0742, 0.1784, 0.3972], ["Te", "16e", 0.0791, 0.1757, 0.7343]], "relaxed_in": "r²SCAN+rVV10", "starting_structure": "a calculated one from the Materials Project"}, "values": {"sites": {"La1": {"Vzz_1e21_V_per_m2": 3.37, "asymmetry": 0.61, "Vzz_axis": "along c", "isotope": "139La", "quadrupole_coupling_size_MHz": 16.8, "highest_NQR_line_MHz": 3.45}, "La2": {"Vzz_1e21_V_per_m2": 4.83, "asymmetry": 0.61, "Vzz_axis": "at right angles to c", "isotope": "139La", "quadrupole_coupling_size_MHz": 24.1, "highest_NQR_line_MHz": 4.96}, "La3": {"Vzz_1e21_V_per_m2": 4.32, "asymmetry": 0.79, "Vzz_axis": "at 62° to its shortest bond (to Te)", "isotope": "139La", "quadrupole_coupling_size_MHz": 21.5, "highest_NQR_line_MHz": 4.31}, "Te1": {"Vzz_1e21_V_per_m2": 1.31, "asymmetry": 0.91}, "Te2": {"Vzz_1e21_V_per_m2": -7.73, "asymmetry": 0.22}, "Te3": {"Vzz_1e21_V_per_m2": 6.24, "asymmetry": 0.82}}}, "ground_state": {"method": "r²SCAN+rVV10", "program": "dft", "energy_above_hull_meV_per_atom": 10, "magnetic_order": "none"}, "notes_on_the_results": {"notes": ["Where the asymmetry is near 1, Vzz's sign and axis say little.", "The remaining notes are on the crystal's structure and ground state.", "The crystal lies 10 meV per atom above another structure of this formula, one built by analogy with a form of Ce₂Te₃, in space group Pnma.", "The ground state's band edges weren't searched for again with spin–orbit coupling, so its gap with that may be too wide."]}, "run_times": {"this_property": ["r²SCAN+rVV10 single point with electric field gradients (40 atoms, 32 k-points): 64 s on 16 vCPUs (AMD EPYC)."]}}